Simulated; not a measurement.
{"formula": "SrAm2(PO4)2", "space_group": "R-3m", "property": "relaxed structure and formation energy", "method": {"name": "r²SCAN", "program": "dft", "known_error": "On compounds of Pa to Cm in our tests, with or without rVV10, it missed over 50 measured formation enthalpies by 0.07 to 0.08 eV per atom and 147 volumes by 2.2% on average."}, "notes": ["DFT took every step of the relaxation. No distortion of lower symmetry was looked for, except any that an order of spins or orbitals brings, so the crystal may be unstable against one.", "The values with spin–orbit coupling rest on a further run, with no atom moved and the spins started along c. All the others leave it out. With Pa to Cm we haven't tested the coupling's effect on the formation energy against measurement, and it can differ much between functionals and between programs.", "The hull is built from a list of measured and predicted phases of these elements, in the same method. Most of those were relaxed by a learned potential and then loosely by DFT, which in a few left the potential's cell as it was.", "In our tests the cohesive energies of Th to Cm missed by up to 1 eV per atom.", "The density takes Am's mass number as 243.", "A label such as O1 counts that element's sites, in the structure's order.", "Our list of phases has no other structure of this formula, so none was compared.", "Nearly all the compounds of Am from which the hull is built are copies of like elements' compounds, so a missing competing phase is likelier than usual.", "A partly filled 5f shell has several states in r²SCAN, and a calculation can end in one that is up to 0.1 eV per atom above the lowest, with another gap and another ranking of the magnetic orders. In our tests against measurement, r²SCAN bound trivalent americium too weakly, by about 0.8 eV for each Am atom, and tetravalent by 0.4. So it can make americium divalent where it really isn't.", "The moments on americium are the spins alone, without the orbital moment. In trivalent americium, the usual kind, the orbital moment cancels the spin, so americium may really have no moment.", "Americium has no stable isotope, so this crystal is radioactive.", "With spin–orbit coupling a gap in r²SCAN is usually too narrow, so it needn't be nearer the real one than the gap without.", "r²SCAN can choose the wrong magnetic order, or give one to a crystal that really has none."], "values": {"formation_energy_eV_per_atom": -2.991, "energy_above_hull_meV_per_atom": 26, "cohesive_energy_eV_per_atom": 5.75, "band_gap_eV": 1.24, "gap_is_direct": true, "least_direct_gap_eV": 1.24, "density_g_per_cm3": 7.53, "volume_Å3_per_atom": 12.95, "magnetic_order": "ferromagnetic", "kind_of_order_is_decided_in_this_method": true, "net_moment_μB_per_formula_unit": 14.0, "formation_energy_with_spin_orbit_eV_per_atom": -2.957, "band_gap_with_spin_orbit_eV": 0.7, "dimensions_of_bonding": 3, "is_polar": false, "nearest_neighbours_Å": {"P–O": 1.53, "Am–O": 2.48, "Sr–O": 2.58}, "neighbours": {"Sr": "12 O (6 at 2.58 and 6 at 3.13 Å)", "Am": "10 O (1 at 2.48, 3 at 2.68 and 6 at 2.78 Å)", "P": "4 O (1 at 1.53 and 3 at 1.55 Å)", "O1": "1 P at 1.53 Å, 1 Am at 2.48 Å and 3 Sr at 3.13 Å", "O2": "1 P at 1.55 Å, 1 Sr at 2.58 Å and 3 Am (1 at 2.68 and 2 at 2.78 Å)"}, "shortest_distances_of_other_pairs_Å": {"Sr–P": 3.44, "Am–Am": 3.46}, "lowest_mixture_of_other_formulas": [{"formula": "AmPO4", "space_group": "P2_1/c", "share_of_atoms": 0.5, "formation_energy_eV_per_atom": -2.998, "structure_is_by_analogy": true}, {"formula": "Sr3(PO4)2", "space_group": "R-3m", "share_of_atoms": 0.333, "formation_energy_eV_per_atom": -3.162, "structure_is_from": "the Materials Project"}, {"formula": "Am2O3", "space_group": "Ia-3", "share_of_atoms": 0.128, "formation_energy_eV_per_atom": -3.215}, {"formula": "AmP", "space_group": "Fm-3m", "share_of_atoms": 0.038, "formation_energy_eV_per_atom": -1.345}], "energy_above_that_mixture_meV_per_atom": 26}, "structure": {"cell": {"a": 5.412, "c": 19.908}, "sites": [["Sr", "3a", 0, 0, 0], ["Am", "6c", 0, 0, 0.2038], ["P", "6c", 0, 0, 0.4054], ["O", "6c", 0, 0, 0.3286], ["O", "18h", 0.1553, 0.8447, 0.5679]], "relaxed_in": "r²SCAN", "before_relaxation": {"source": "a guess, made by putting other elements into another crystal's structure, with its cell estimated from like compounds, by learned potentials and a fit to DFT's volumes", "space_group": "R-3m", "cell": {"a": 5.385, "c": 19.769}, "sites": [["Sr", "3a", 0, 0, 0], ["Am", "6c", 0, 0, 0.2051], ["P", "6c", 0, 0, 0.4063], ["O", "6c", 0, 0, 0.3289], ["O", "18h", 0.1557, 0.8443, 0.5669]]}}, "notes_on_the_results": {"notes": ["Through its 12 O, Sr shares faces with 8 Am, and edges with 6 Sr and 6 P. Through its 10 O, Am shares faces with 4 Sr and 3 Am, edges with 3 P, and corners with 6 Am and 4 P. Through its 4 O, P shares edges with 3 Sr and 3 Am, and corners with 4 Am.", "The formation energy is relative to fcc Sr (ferromagnetic in r²SCAN, unlike the real metal; the moments lower that metal by about 8 meV per Sr atom), distorted double hcp Am (antiferromagnetic in r²SCAN, unlike the real metal), black P (measured enthalpies usually start from red P or else from white P, which lies higher) and O₂ molecules.", "The relaxed crystal is itself among the listed phases, one built by analogy with a form of SrEu₂P₂O₈.", "The band gap is direct, at Γ. Both edges of the gap belong to the majority spin. r²SCAN puts the filled 5f levels of americium too high and the empty ones too low, so the real gap may be much wider than r²SCAN's, as it was by 1.5 to 2 eV in our tests of three dioxides."]}, "run_times": {"relaxation_and_ground_state": ["r²SCAN single point, 12 runs (spin-polarised): from 11 s (13 atoms, 49 k-points, light settings) to 47 s (13 atoms, 242 k-points) on 4 vCPUs (Intel Xeon), summing to 4.4 min.", "r²SCAN single point, 4 runs (spin-polarised): from 11 s (26 atoms, 32 k-points, light settings) to 20 s (26 atoms, 121 k-points) on 16 vCPUs (Intel Xeon), summing to 66 s.", "r²SCAN relaxation (13 atoms, 108 k-points, spin-polarised, 7 steps): 45 s on 16 vCPUs (Intel Xeon).", "r²SCAN single point with band energies (13 atoms, 242 k-points, bands at 50 k-points, spin-polarised): 15 s on 16 vCPUs (Intel Xeon).", "r²SCAN single point with band energies, 2 runs (13 atoms, spin-polarised): 19 s (49 k-points, bands at 11 k-points) and 53 s (242 k-points, bands at 4 k-points) on 4 vCPUs (Intel Xeon).", "r²SCAN+SOC single point with band energies, 2 runs (13 atoms, 49 k-points): 35 s (bands at 11 k-points) and 95 s (with a search for the band edges over many further k-points) on 16 vCPUs (Intel Xeon).", "Together these used 91 vCPU-minutes."]}}